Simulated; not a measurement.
{"formula": "NaYW2O8", "space_group": "I-4", "property": "orbital make-up of the electronic states", "method": {"name": "r²SCAN, with Löwdin's projections of the states", "program": "our DFT code", "known_error": "In our tests on 61 crystals, our DFT code and VASP agreed within 0.05 eV on a centre and 1 point on a share nine times in ten, but another choice of orbitals often changes a share by 10 to 60% of itself, and typically moves a centre by 0.1 eV, or by 0.3 for an early metal's d and 0.7 for a metal's p."}, "notes": ["Our DFT code projects the states on free atoms' orbitals, made orthogonal by Löwdin's method, and our own script averages over energy, so counts and shares are approximate.", "A shell's centre is the mean energy of the middle 80% of its filled states, over all its element's atoms, and its marks are the means around their 10% and 90% points. Its count includes its share of the bonds, so a formally empty shell has one too.", "What a shell has below the lowest energy that is counted, as in the 2s bands of N, O and F, is left out, so its count can be short.", "Energies are from the valence-band top, and states are counted down to −12 eV. A shell may have gaps between its marks, so its centre is a mean and needn't be a level. Weight in a distant band can pull a mark far out, and the centre too.", "The shares of the highest filled and the lowest empty state are means over any states that are degenerate with them. Those within 0.3 eV can differ, since a flatter band nearby can outweigh that state.", "The rest of the states lies in shells that aren't named, such as most elements' outer s, or in no orbital, as between the atoms. Most metals' empty p shells aren't projected on, so their neighbours' counts and shares take in part of that weight.", "The d shell of Y is wide enough to take in part of the neighbours' states, so its weight in the filled states can be too high.", "These states are calculated without spin–orbit coupling, which would split W 5d.", "The remaining notes are on the crystal's structure and ground state.", "In a wide-gap oxide of Ti, V, Nb, Ta, Mo or W, the gap in r²SCAN is typically 0 to 15% below the measured edge of absorption, by our tests."], "values": {"filled_shells": {"Y 4d": {"electrons_per_atom": 1.1, "centre_eV": -3.08, "lower_mark_eV": -4.6, "upper_mark_eV": -1.0}, "W 5d": {"electrons_per_atom": 3.1, "centre_eV": -3.82, "lower_mark_eV": -4.7, "upper_mark_eV": -2.5}, "O 2p": {"electrons_per_atom": 4.8, "centre_eV": -2.17, "lower_mark_eV": -4.3, "upper_mark_eV": -0.4}}, "shares_within_0.3_eV_of_the_valence_band_top_percent": {"O 2p": 97, "W 5d": 1, "Y 4d": 1, "the rest": 2}, "shares_within_0.3_eV_of_the_conduction_band_bottom_percent": {"W 5d": 60, "O 2p": 25, "Y 4d": 9, "the rest": 6}, "shares_of_the_highest_filled_state_percent": {"O 2p": 98, "the rest": 1}, "shares_of_the_lowest_empty_state_percent": {"W 5d": 60, "Y 4d": 17, "O 2p": 17, "the rest": 6}}, "structure": {"cell": {"a": 5.199, "c": 11.202}, "sites": [["Na", "2a", 0, 0, 0], ["Y", "2c", 0, 0.5, 0.25], ["W", "2b", 0, 0, 0.5], ["W", "2d", 0, 0.5, 0.75], ["O", "8g", 0.1493, 0.2423, 0.4101], ["O", "8g", 0.1647, 0.7427, 0.8335]], "relaxed_in": "r²SCAN", "starting_structure": "a calculated one from the Open Quantum Materials Database"}, "ground_state": {"method": "r²SCAN", "program": "our DFT code", "energy_above_hull_meV_per_atom": 0, "magnetic_order": "none"}, "run_times": {"this_property": ["Our DFT code, r²SCAN single point with density of states (12 atoms, 6×6×6 k-mesh, 12×12×12 k-mesh for the density of states): 14 s on 16 vCPUs (AMD EPYC)."]}}